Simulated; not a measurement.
{"formula": "GaNbO4", "space_group": "Pnc2", "property": "orbital make-up of the electronic states", "method": {"name": "r²SCAN, with Löwdin's projections of the states", "program": "our DFT code", "known_error": "In our tests on 61 crystals, our DFT code and VASP agreed within 0.05 eV on a centre and 1 point on a share nine times in ten, but another choice of orbitals often changes a share by 10 to 60% of itself, and typically moves a centre by 0.1 eV, or by 0.3 for an early metal's d and 0.7 for a metal's p."}, "notes": ["Our DFT code projects the states on free atoms' orbitals, made orthogonal by Löwdin's method, and our own script averages over energy, so counts and shares are approximate.", "A shell's centre is the mean energy of the middle 80% of its filled states, over all its element's atoms, and its marks are the means around their 10% and 90% points. Its count includes its share of the bonds, so a formally empty shell has one too.", "What a shell has below the lowest energy that is counted, as in the 2s bands of N, O and F, is left out, so its count can be short.", "Energies are from the valence-band top, and states are counted down to −12 eV, or −17 for Ga 4s. A shell may have gaps between its marks, so its centre is a mean and needn't be a level. Weight in a distant band can pull a mark far out, and the centre too.", "The shares of the highest filled and the lowest empty state are means over any states that are degenerate with them. Those within 0.3 eV can differ, since a flatter band nearby can outweigh that state.", "The rest of the states lies in shells that aren't named, such as most elements' outer s, or in no orbital, as between the atoms. Most metals' empty p shells aren't projected on, so their neighbours' counts and shares take in part of that weight.", "The remaining notes are on the crystal's structure and ground state.", "In a wide-gap oxide of Ti, V, Nb, Ta, Mo or W, the gap in r²SCAN is typically 0 to 15% below the measured edge of absorption, by our tests."], "values": {"filled_shells": {"Ga 4s": {"electrons_per_atom": 0.5, "centre_eV": -5.77, "lower_mark_eV": -6.8, "upper_mark_eV": -3.1}, "Ga 4p": {"electrons_per_atom": 0.7, "centre_eV": -3.83, "lower_mark_eV": -5.4, "upper_mark_eV": -1.7}, "Nb 4d": {"electrons_per_atom": 2.5, "centre_eV": -3.83, "lower_mark_eV": -5.8, "upper_mark_eV": -1.6}, "O 2p": {"electrons_per_atom": 4.9, "centre_eV": -2.52, "lower_mark_eV": -5.3, "upper_mark_eV": -0.6}}, "shares_within_0.3_eV_of_the_valence_band_top_percent": {"O 2p": 96, "Nb 4d": 1, "the rest": 2}, "shares_within_0.3_eV_of_the_conduction_band_bottom_percent": {"Nb 4d": 73, "O 2p": 16, "Ga 4s": 5, "Ga 4p": 1, "the rest": 5}, "shares_of_the_highest_filled_state_percent": {"O 2p": 98, "Nb 4d": 1, "the rest": 2}, "shares_of_the_lowest_empty_state_percent": {"Nb 4d": 70, "O 2p": 16, "Ga 4s": 8, "Ga 4p": 1, "the rest": 5}}, "structure": {"cell": {"a": 4.913, "b": 4.657, "c": 5.58}, "sites": [["Ga", "2a", 0, 0, 0], ["Nb", "2b", 0.5, 0, 0.3658], ["O", "4c", 0.1809, 0.2295, 0.2783], ["O", "4c", 0.3248, 0.7241, 0.5569]], "relaxed_in": "r²SCAN", "starting_structure": "a calculated one from the Alexandria database"}, "ground_state": {"method": "r²SCAN", "program": "our DFT code", "energy_above_hull_meV_per_atom": 22, "magnetic_order": "none"}, "notes_on_the_results": {"notes": ["The remaining notes are on the crystal's structure and ground state.", "The crystal lies 22 meV per atom above another structure of this formula, one from the Materials Project in space group C2/m."]}, "run_times": {"this_property": ["Our DFT code, r²SCAN single point with density of states (12 atoms, 150 k-points, 1,320-point k-mesh for the density of states): 19 s on 16 vCPUs (AMD EPYC)."]}}